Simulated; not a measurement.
{"material": "BaTiO₃/Ca₀.₅Pb₀.₅Hf₀.₅Ti₀.₅O₃ on GdScO₃(001)", "family": "junctions of perovskite oxides", "design": {"substrate": "GdScO3", "face": "001", "first": "BaTiO3", "second": "Ca0.5Pb0.5Hf0.5Ti0.5O3"}, "junction": "BaTiO₃/Ca₀.₅Pb₀.₅Hf₀.₅Ti₀.₅O₃ on GdScO₃(001)", "structure": "perovskite", "substrate": "GdScO₃", "face": "(001)", "method": {"program": "dft", "version": "0.2.0 for most permittivities and relaxations of superlattices", "settings": "PAW at 520 eV. Each layer is relaxed in r²SCAN as a strained bulk crystal. Its band edges are those of a dielectric-dependent hybrid, which is PBE0 with its share of exact exchange set once to the inverse of the layer's electronic permittivity in r²SCAN. r²SCAN adds the shifts from a finer k-mesh and from spin–orbit coupling. The potentials at the atoms of an r²SCAN superlattice line up the two layers, whose middles are held while the interfaces relax, and the barriers are the mean of its two interfaces'."}, "check_against_measurements": {"summary": "The barrier for holes was compared with five measured junctions (Schafranek et al., 2011; Treske et al., 2015; Baniecki et al., 2017; Kim et al., 2019; Hoffmann et al., 2026), which are too few for a verdict. Two of the five are photoemission values that their authors think 0.3 and 0.4 eV too small, and two more junctions were left out since laboratories disagree. Its mean error was 0.58 eV in a value, more than the measured values' mean size of 0.34 eV, and 0.43 eV in a change between two junctions, which beats predicting no change (0.73 eV) only through one of the five. Two barriers calculated as 1.1 eV were measured as 0.16 and 0.30 eV, and one calculated as −0.54 eV as 0.15 eV. HSE06, which hadn't been chosen beforehand, did better on the same five, with 0.37 eV in a value and 0.16 eV in a change. The barrier for electrons did worse than predicting no change, with a mean error of 1.2 eV on six junctions, whose values were derived from valence offsets and gaps, or from tunnelling fits that their authors call underestimates (Kim et al., 2017 and 2019; Cho et al., 2021). Alloys and the gaps are unchecked.", "properties": {"barrier for holes": {"bar": "missed, with too few cases, an error in a change of 0.43 eV, against a bar of 0.35 and 0.73 for predicting no change, and an error in a value of 0.58 eV, against a bar of 0.17", "least_change_taken_as_resolved": "0.75 eV"}}, "failed": {"barrier for electrons": "an error in a change of 0.83 eV, against a bar of 0.13 and 0.27 for predicting no change"}}, "warnings": "An alloy is one small ordered cell, the interfaces are undoped, and the atoms don't vibrate. Whether a layer could be grown, or would relax its strain, separate or take another structure, is untested. Each bulk layer keeps a centre of inversion, so a ferroelectric is calculated unpolarised. The superlattice's free planes can polarise. In five junctions with a titanate, barring their moves in the plane changed the r²SCAN line-up by up to 0.05 eV. Relaxed in the DFT code's r²SCAN, eleven alloys' lattice constants lay from 0.1% below to 0.8% above the interpolated ones, so an alloy's strains can be out by that much. Two B cations in equal amounts are in rock-salt order, whose gap may be far from a random alloy's. The layers share an AO plane at one interface and a BO₂ plane at the other, and the barriers are the mean of the two. Those planes leave no charge even where the cations' valences differ, so any electron gas is left out.", "definitions": "The barrier for electrons is the second layer's conduction edge less the first's, and that for holes is the first's valence edge less the second's. Of the four methods, the last is the result, and the only one that the check against measurements speaks of. The substrate only sets the lattice in the plane. Strain is positive under tension, against a lattice that in an alloy is interpolated linearly between calculated ones.", "barriers_from_the_first_layer_into_the_second_eV": {"r²SCAN": {"electrons": 0.844, "holes": -0.805}, "HSE06": {"electrons": 0.962, "holes": -1.126}, "dielectric-dependent hybrid": {"electrons": 0.973, "holes": -0.973}, "that hybrid with spin–orbit coupling": {"electrons": 0.954, "holes": -0.979}}, "calculated_alignment": "staggered (type II)", "layers": [{"material": "BaTiO₃", "is_an_ordered_model_of_an_alloy": false, "strains_along_the_cell_vectors_in_the_plane_percent": [-0.85, -0.85], "principal_strains_in_the_plane_percent": [-0.85, -0.85], "strain_along_the_growth_percent": 0.62, "mean_bonds_A": {"Ti–O": 1.99}, "mean_B_O_B_angles_degrees": {"in the plane": 180.0, "across the plane": 180.0}, "electronic_permittivity_r2scan": 6.03, "share_of_exact_exchange": 0.166, "orbitals_of_the_edges_r2scan": {"valence": {"O 2p": 1.0}, "conduction": {"Ti 3d": 1.0}}, "gap_eV": {"r²SCAN": 2.168, "HSE06": 3.224, "dielectric-dependent hybrid": 3.211, "that hybrid with spin–orbit coupling": 3.199}, "structure_before_relaxing_A": {"symbols": ["O", "O", "O", "O", "O", "O", "O", "O", "O", "O", "O", "O", "Ti", "Ti", "Ti", "Ti", "Ba", "Ba", "Ba", "Ba"], "cell": [[5.601, 0.0, 0.0], [0.0, 5.601, 0.0], [0.0, 0.0, 8.029004]], "positions": [[1.260225, 1.540275, -0.200748], [4.060725, 1.260225, 0.200748], [1.540275, 4.340775, -0.200748], [4.340775, 4.060725, 0.200748], [0.280019, 0.0, 2.007251], [2.520481, 2.8005, 2.007251], [1.260225, 1.540275, 4.215249], [4.060725, 1.260225, 3.813754], [1.540275, 4.340775, 4.215249], [4.340775, 4.060725, 3.813754], [-0.280019, 0.0, 6.021753], [3.080519, 2.8005, 6.021753], [0.0, 0.0, 0.0], [2.8005, 2.8005, 0.0], [0.0, 0.0, 4.014502], [2.8005, 2.8005, 4.014502], [2.8005, 0.0, 2.007251], [0.0, 2.8005, 2.007251], [2.8005, 0.0, 6.021753], [0.0, 2.8005, 6.021753]]}, "structure_after_relaxing_A": {"symbols": ["O", "O", "O", "O", "O", "O", "O", "O", "O", "O", "O", "O", "Ti", "Ti", "Ti", "Ti", "Ba", "Ba", "Ba", "Ba"], "cell": [[5.601, 0.0, 0.0], [0.0, 5.601, 0.0], [0.0, 0.0, 8.037874]], "positions": [[1.400261, 1.400269, 8.037843], [4.200761, 1.400231, 3.1e-05], [1.400239, 4.200769, 8.037843], [4.200739, 4.200731, 3.1e-05], [1e-06, 5.3e-05, 2.009469], [2.800499, 2.800553, 2.009469], [1.400261, 1.400269, 4.018968], [4.200761, 1.400231, 4.018906], [1.400239, 4.200769, 4.018968], [4.200739, 4.200731, 4.018906], [5.600999, -5.3e-05, 6.028406], [2.800501, 2.800447, 6.028406], [0.0, 0.0, 0.0], [2.8005, 2.8005, 0.0], [0.0, 0.0, 4.018937], [2.8005, 2.8005, 4.018937], [2.800479, 2.8e-05, 2.009469], [2.1e-05, 2.800528, 2.009469], [2.800521, -2.8e-05, 6.028406], [-2.1e-05, 2.800472, 6.028406]]}}, {"material": "Ca₀.₅Pb₀.₅Hf₀.₅Ti₀.₅O₃", "is_an_ordered_model_of_an_alloy": true, "strains_along_the_cell_vectors_in_the_plane_percent": [-0.07, -0.07], "principal_strains_in_the_plane_percent": [-0.07, -0.07], "strain_along_the_growth_percent": 0.23, "mean_bonds_A": {"Hf–O": 2.077, "Ti–O": 1.97}, "mean_B_O_B_angles_degrees": {"in the plane": 157.2, "across the plane": 156.6}, "electronic_permittivity_r2scan": 5.62, "share_of_exact_exchange": 0.178, "orbitals_of_the_edges_r2scan": {"valence": {"O 2p": 0.734, "Pb 6s": 0.261}, "conduction": {"O 2p": 0.024, "Hf 5d": 0.185, "Ti 3d": 0.767, "Pb 6p": 0.02}}, "gap_eV": {"r²SCAN": 2.208, "HSE06": 3.059, "dielectric-dependent hybrid": 3.211, "that hybrid with spin–orbit coupling": 3.174}, "structure_before_relaxing_A": {"symbols": ["O", "O", "O", "O", "O", "O", "O", "O", "O", "O", "O", "O", "Hf", "Ti", "Ti", "Hf", "Ca", "Pb", "Ca", "Pb"], "cell": [[5.601, 0.0, 0.0], [0.0, 5.601, 0.0], [0.0, 0.0, 7.930396]], "positions": [[1.260225, 1.540275, -0.198252], [4.060725, 1.260225, 0.198252], [1.540275, 4.340775, -0.198252], [4.340775, 4.060725, 0.198252], [0.280062, 0.0, 1.982599], [2.520438, 2.8005, 1.982599], [1.260225, 1.540275, 4.16345], [4.060725, 1.260225, 3.766947], [1.540275, 4.340775, 4.16345], [4.340775, 4.060725, 3.766947], [-0.280062, 0.0, 5.947797], [3.080562, 2.8005, 5.947797], [0.0, 0.0, 0.0], [2.8005, 2.8005, 0.0], [0.0, 0.0, 3.965198], [2.8005, 2.8005, 3.965198], [2.8005, 0.0, 1.982599], [0.0, 2.8005, 1.982599], [2.8005, 0.0, 5.947797], [0.0, 2.8005, 5.947797]]}, "structure_after_relaxing_A": {"symbols": ["O", "O", "O", "O", "O", "O", "O", "O", "O", "O", "O", "O", "Hf", "Ti", "Ti", "Hf", "Ca", "Pb", "Ca", "Pb"], "cell": [[5.601, 0.0, 0.0], [0.0, 5.601, 0.0], [-0.028088, -0.050763, 7.945172]], "positions": [[1.250328, 1.553344, 7.702845], [3.931453, 1.205293, 0.33154], [1.641459, 4.344944, 7.613632], [4.322584, 3.996893, 0.242328], [0.430839, -0.049994, 2.040386], [2.459896, 2.976774, 1.931892], [1.182144, 1.496373, 4.216075], [4.010225, 1.126982, 3.62453], [1.562687, 4.423255, 4.320642], [4.390768, 4.053863, 3.729097], [5.142073, -0.000769, 5.904787], [3.113016, 2.573462, 6.013281], [-0.0, -0.0, 0.0], [2.8005, 2.8005, 0.0], [-0.014044, -0.025382, 3.972586], [2.786456, 2.775118, 3.972586], [2.817414, -0.192271, 1.969585], [-0.052399, 2.690558, 1.989872], [2.755498, 0.141508, 5.975588], [0.024311, 2.859679, 5.955301]]}}], "superlattice": {"thicknesses_A": {"BaTiO₃": 22.1, "Ca₀.₅Pb₀.₅Hf₀.₅Ti₀.₅O₃": 25.8}, "atoms_held": [1, 3, 6, 8, 11, 14, 17, 20, 23, 26, 29, 31, 34, 36, 39, 42, 45, 48, 51, 53, 56, 59, 63, 66, 70, 73, 76, 79, 82, 85, 89, 92, 95, 98, 102, 105, 108, 111, 115, 118], "structure_before_relaxing_A": {"symbols": ["O", "O", "O", "O", "O", "O", "O", "O", "O", "O", "O", "O", "O", "O", "O", "O", "O", "O", "O", "O", "O", "O", "O", "O", "O", "O", "O", "O", "O", "O", "O", "O", "O", "Ti", "Ti", "Ti", "Ti", "Ti", "Ti", "Ti", "Ti", "Ti", "Ti", "Ti", "Ba", "Ba", "Ba", "Ba", "Ba", "Ba", "Ba", "Ba", "Ba", "Ba", "Ba", "O", "O", "O", "O", "O", "O", "O", "O", "O", "O", "O", "O", "O", "O", "O", "O", "O", "O", "O", "O", "O", "O", "O", "O", "O", "O", "O", "O", "O", "O", "O", "O", "O", "O", "O", "O", "O", "O", "O", "Hf", "Hf", "Hf", "Ti", "Ti", "Ti", "Ti", "Ti", "Ti", "Ti", "Hf", "Hf", "Hf", "Ca", "Ca", "Ca", "Pb", "Pb", "Pb", "Ca", "Ca", "Ca", "Ca", "Pb", "Pb", "Pb"], "cell": [[5.601, 0.0, 0.0], [0.0, 5.601, 0.0], [-0.091286, -0.16498, 47.925963]], "positions": [[1.308975, 1.235289, 47.925931], [1.400261, 1.400269, 8.037843], [1.400261, 1.400269, 16.075717], [4.200761, 1.400231, 8.037905], [4.200761, 1.400231, 16.075779], [1.308953, 4.035789, 47.925931], [1.400239, 4.200769, 8.037843], [1.400239, 4.200769, 16.075717], [4.200739, 4.200731, 8.037905], [4.200739, 4.200731, 16.075779], [1e-06, 5.3e-05, 2.009469], [1e-06, 5.3e-05, 10.047343], [1e-06, 5.3e-05, 18.085217], [2.800499, 2.800553, 2.009469], [2.800499, 2.800553, 10.047343], [2.800499, 2.800553, 18.085217], [1.400261, 1.400269, 4.018968], [1.400261, 1.400269, 12.056842], [1.400261, 1.400269, 20.094716], [4.200761, 1.400231, 4.018906], [4.200761, 1.400231, 12.05678], [4.200761, 1.400231, 20.094654], [1.400239, 4.200769, 4.018968], [1.400239, 4.200769, 12.056842], [1.400239, 4.200769, 20.094716], [4.200739, 4.200731, 4.018906], [4.200739, 4.200731, 12.05678], [4.200739, 4.200731, 20.094654], [-1e-06, -5.3e-05, 6.028406], [-1e-06, -5.3e-05, 14.06628], [2.800501, 2.800447, 6.028406], [2.800501, 2.800447, 14.06628], [2.800501, 2.800447, 22.104154], [0.0, -0.0, -0.0], [0.0, -0.0, 8.037874], [0.0, -0.0, 16.075748], [2.8005, 2.8005, 8.037874], [2.8005, 2.8005, 16.075748], [0.0, -0.0, 4.018937], [0.0, -0.0, 12.056811], [0.0, -0.0, 20.094685], [2.8005, 2.8005, 4.018937], [2.8005, 2.8005, 12.056811], [2.8005, 2.8005, 20.094685], [2.800479, 2.8e-05, 2.009469], [2.800479, 2.8e-05, 10.047343], [2.800479, 2.8e-05, 18.085217], [2.1e-05, 2.800528, 2.009469], [2.1e-05, 2.800528, 10.047343], [2.1e-05, 2.800528, 18.085217], [2.800521, -2.8e-05, 6.028406], [2.800521, -2.8e-05, 14.06628], [-2.1e-05, 2.800472, 6.028406], [-2.1e-05, 2.800472, 14.06628], [-2.1e-05, 2.800472, 22.104154], [1.271394, 1.591416, 23.848119], [1.243306, 1.540653, 31.793291], [1.215218, 1.48989, 39.738463], [3.924431, 1.192602, 24.421986], [3.896343, 1.141839, 32.367158], [3.868255, 1.091076, 40.31233], [3.931453, 1.205293, 0.33154], [1.662525, 4.383016, 23.758906], [1.634437, 4.332253, 31.704078], [1.606349, 4.28149, 39.64925], [4.315562, 3.984202, 24.332774], [4.287474, 3.933439, 32.277946], [4.259386, 3.882676, 40.223118], [4.322584, 3.996893, 0.242328], [0.423817, -0.062685, 26.130832], [0.395729, -0.113448, 34.076004], [0.367641, 5.436789, 42.021176], [2.452874, 2.964083, 26.022338], [2.424786, 2.91332, 33.96751], [2.396698, 2.862557, 41.912682], [1.175122, 1.483682, 28.306521], [1.147034, 1.432919, 36.251693], [1.118946, 1.382156, 44.196865], [4.003203, 1.114291, 27.714976], [3.975115, 1.063528, 35.660148], [3.947027, 1.012765, 43.60532], [1.555665, 4.410564, 28.411088], [1.527577, 4.359801, 36.35626], [1.499489, 4.309038, 44.301432], [4.383746, 4.041172, 27.819543], [4.355658, 3.990409, 35.764715], [4.32757, 3.939646, 43.709887], [5.163139, 0.037303, 22.050061], [5.135051, -0.01346, 29.995233], [5.106963, -0.064223, 37.940405], [5.078875, -0.114986, 45.885577], [3.105994, 2.560771, 30.103727], [3.077906, 2.510008, 38.048899], [3.049818, 2.459245, 45.994071], [-0.007022, -0.012691, 24.090446], [-0.03511, -0.063454, 32.035618], [-0.063198, -0.114217, 39.98079], [2.793478, 2.787809, 24.090446], [2.76539, 2.737046, 32.035618], [2.737302, 2.686283, 39.98079], [2.8005, 2.8005, -0.0], [-0.021066, -0.038073, 28.063032], [-0.049154, -0.088836, 36.008204], [-0.077242, -0.139599, 43.953376], [2.779434, 2.762427, 28.063032], [2.751346, 2.711664, 36.008204], [2.723258, 2.660901, 43.953376], [2.810392, 5.396038, 26.060031], [2.782304, 5.345275, 34.005203], [2.754216, 5.294512, 41.950375], [5.541579, 2.677867, 26.080318], [5.513491, 2.627104, 34.02549], [5.485403, 2.576341, 41.970662], [2.776564, 0.17958, 22.120862], [2.748476, 0.128817, 30.066034], [2.720388, 0.078054, 38.011206], [2.6923, 0.027291, 45.956378], [0.017289, 2.846988, 30.045747], [-0.010799, 2.796225, 37.990919], [-0.038887, 2.745462, 45.936091]]}, "structure_after_relaxing_A": {"symbols": ["O", "O", "O", "O", "O", "O", "O", "O", "O", "O", "O", "O", "O", "O", "O", "O", "O", "O", "O", "O", "O", "O", "O", "O", "O", "O", "O", "O", "O", "O", "O", "O", "O", "Ti", "Ti", "Ti", "Ti", "Ti", "Ti", "Ti", "Ti", "Ti", "Ti", "Ti", "Ba", "Ba", "Ba", "Ba", "Ba", "Ba", "Ba", "Ba", "Ba", "Ba", "Ba", "O", "O", "O", "O", "O", "O", "O", "O", "O", "O", "O", "O", "O", "O", "O", "O", "O", "O", "O", "O", "O", "O", "O", "O", "O", "O", "O", "O", "O", "O", "O", "O", "O", "O", "O", "O", "O", "O", "O", "Hf", "Hf", "Hf", "Ti", "Ti", "Ti", "Ti", "Ti", "Ti", "Ti", "Hf", "Hf", "Hf", "Ca", "Ca", "Ca", "Pb", "Pb", "Pb", "Ca", "Ca", "Ca", "Ca", "Pb", "Pb", "Pb"], "cell": [[5.601, 0.0, 0.0], [0.0, 5.601, 0.0], [-0.091286, -0.16498, 47.925963]], "positions": [[1.319603, 1.167315, 47.81521], [1.400261, 1.400269, 8.037843], [1.402861, 1.441115, 16.080039], [4.200761, 1.400231, 8.037905], [4.189177, 1.443638, 16.093864], [1.359489, 4.024765, 47.755577], [1.400239, 4.200769, 8.037843], [1.384226, 4.24753, 16.070862], [4.200739, 4.200731, 8.037905], [4.214009, 4.244677, 16.085322], [0.043831, -0.006356, 2.015586], [1e-06, 5.3e-05, 10.047343], [0.010267, -0.011706, 18.107421], [2.763182, 2.819832, 1.976408], [2.800499, 2.800553, 10.047343], [2.761695, 2.819074, 18.075222], [1.416637, 1.452448, 4.015187], [1.400261, 1.400269, 12.056842], [1.384041, 1.351795, 20.15988], [4.190917, 1.455206, 3.990605], [4.200761, 1.400231, 12.05678], [4.157091, 1.405297, 20.035233], [1.395905, 4.245709, 4.025222], [1.400239, 4.200769, 12.056842], [1.378385, 4.226244, 20.201975], [4.214912, 4.248004, 3.998819], [4.200739, 4.200731, 12.05678], [4.120783, 4.203984, 20.115244], [-0.00226, 0.013115, 6.038521], [-1e-06, -5.3e-05, 14.06628], [2.807156, 2.809857, 6.019576], [2.800501, 2.800447, 14.06628], [2.898029, 2.632528, 22.072208], [-0.01245, 0.124685, -0.07473], [0.0, 0.0, 8.037874], [0.006039, -0.078417, 16.06606], [2.8005, 2.8005, 8.037874], [2.800304, 2.722681, 16.097083], [0.007908, -0.074531, 3.982877], [0.0, 0.0, 12.056811], [0.075122, 0.013573, 20.095141], [2.799865, 2.730669, 4.026663], [2.8005, 2.8005, 12.056811], [2.889632, 2.804372, 20.138628], [2.802325, 0.009217, 2.002822], [2.800479, 2.8e-05, 10.047343], [2.81285, -0.013587, 18.087894], [0.008995, 2.810803, 1.995237], [2.1e-05, 2.800528, 10.047343], [0.010894, 2.788474, 18.08666], [2.803474, -0.00932, 6.031052], [2.800521, -2.8e-05, 14.06628], [0.000651, 2.791518, 6.030338], [-2.1e-05, 2.800472, 14.06628], [0.029673, 2.827638, 22.048449], [1.283568, 1.625667, 24.040785], [1.243306, 1.540653, 31.793291], [1.212052, 1.48705, 39.758068], [3.969518, 1.224697, 24.301271], [3.896343, 1.141839, 32.367158], [3.855571, 1.082554, 40.315447], [4.204113, 1.346426, 0.078548], [1.734898, 4.439088, 23.760272], [1.634437, 4.332253, 31.704078], [1.595152, 4.275001, 39.650861], [4.366537, 3.977041, 24.238148], [4.287474, 3.933439, 32.277946], [4.254511, 3.879968, 40.201683], [4.196437, 4.173073, 0.000473], [0.393854, -0.135199, 26.135567], [0.395729, -0.113448, 34.076004], [0.334908, 5.376496, 42.031854], [2.52403, 3.024995, 26.01169], [2.424786, 2.91332, 33.96751], [2.418604, 2.881961, 41.925201], [1.174118, 1.490919, 28.267774], [1.147034, 1.432919, 36.251693], [1.060631, 1.433423, 44.093703], [3.995163, 1.108294, 27.691349], [3.975115, 1.063528, 35.660148], [3.913452, 0.949335, 43.691257], [1.558195, 4.413293, 28.423458], [1.527577, 4.359801, 36.35626], [1.562966, 4.34989, 44.302814], [4.406198, 4.027306, 27.884673], [4.355658, 3.990409, 35.764715], [4.389386, 3.878658, 43.812178], [5.346114, 0.043803, 22.035779], [5.140318, 0.01567, 29.996383], [5.106963, -0.064223, 37.940405], [5.241471, -0.161455, 45.942676], [3.102781, 2.551084, 30.100574], [3.077906, 2.510008, 38.048899], [2.909967, 2.441194, 45.999414], [0.039844, -0.014351, 24.103883], [-0.03511, -0.063454, 32.035618], [-0.071236, -0.107127, 39.977739], [2.78052, 2.800181, 24.083995], [2.76539, 2.737046, 32.035618], [2.747282, 2.691928, 39.978074], [2.836499, 2.900123, -0.008885], [-0.036595, -0.026568, 28.07145], [-0.049154, -0.088836, 36.008204], [-0.023195, -0.132795, 43.959454], [2.78094, 2.782329, 28.064194], [2.751346, 2.711664, 36.008204], [2.739863, 2.64369, 43.962485], [2.797867, 5.449354, 25.988347], [2.782304, 5.345275, 34.005203], [2.748016, 5.30148, 41.973652], [5.549968, 2.729157, 26.076974], [5.513491, 2.627104, 34.02549], [5.519036, 2.609747, 41.992871], [2.908234, 0.100011, 21.959416], [2.745559, 0.131632, 30.062578], [2.720388, 0.078054, 38.011206], [2.77888, -0.002247, 46.049036], [0.018777, 2.848281, 30.035266], [-0.010799, 2.796225, 37.990919], [-0.045636, 2.817498, 45.986134]]}}, "run_times": ["r²SCAN relaxation of a strained layer in the DFT code, 4 runs (20 atoms): 22 to 124 s each on 16 vCPUs (AMD EPYC, Intel Xeon).", "r²SCAN bands and permittivity of a strained layer in the DFT code, 2 runs (20 atoms): 47 to 207 s each on 16 vCPUs (AMD EPYC, Intel Xeon).", "r²SCAN, HSE06, dielectric-dependent hybrid and spin–orbit levels of a strained layer in the DFT code, 2 runs (20 atoms): 85 to 231 s each on 16 vCPUs (AMD EPYC, Intel Xeon).", "r²SCAN relaxation of the superlattice (120 atoms): 778 s on 16 vCPUs (Intel Xeon)."]}